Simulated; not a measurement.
{"formula": "KBaIrH6", "space_group": "F-43m", "property": "spin–orbit splittings at the band edges", "method": {"name": "r²SCAN with spin–orbit coupling", "program": "dft", "known_error": "In our tests on 11 semiconductors with no atom heavier than tellurium, r²SCAN's split-off energies were typically 5% under the measured ones (in Carrier and Wei, arXiv:cond-mat/0403409), while its gaps are usually too narrow, and its spin splittings have had only one test against measurement (Sakano et al., arXiv:1205.3005)."}, "notes": ["The bands, and so the gap, were made self-consistent with spin–orbit coupling, with no atom moved.", "Coordinates of k are in the reciprocal axes of the conventional cell.", "The remaining notes are on the crystal's structure and ground state.", "The gap in r²SCAN is typically 20 to 30% too narrow, by our tests.", "With spin–orbit coupling a gap in r²SCAN is usually too narrow, so it needn't be nearer the real one than the gap without."], "values": {"r²SCAN_gap_without_the_coupling_eV": 3.38, "r²SCAN_gap_with_the_coupling_eV": 3.02, "valence_top_at": "Γ", "conduction_bottom_at": "near k = (1, 0.02, 0)", "valence_split_off_energy_eV": 0.58, "valence_spin_splitting_meV": 0, "valence_spin_splitting_coefficient_α_eV_Å": "under 0.05", "conduction_spin_splitting_meV": 5, "conduction_spin_splitting_coefficient_α_eV_Å": 0.14}, "structure": {"cell": {"a": 8.016}, "sites": [["K", "4a", 0, 0, 0], ["Ba", "4b", 0.5, 0.5, 0.5], ["Ir", "4c", 0.25, 0.25, 0.25], ["H", "24g", 0.0408, 0.25, 0.25]], "relaxed_in": "r²SCAN", "starting_structure": "a calculated one, made by putting other elements into a structure from the Materials Project or the Crystallography Open Database and relaxing it with the learned potential PET-OMat"}, "ground_state": {"method": "r²SCAN", "program": "dft", "energy_above_hull_meV_per_atom": 0, "magnetic_order": "none"}, "notes_on_the_results": {"notes": ["Without the coupling, the valence edge at Γ is a threefold level. With it, the edge there is twofold, counting spins, and a fourfold level lies 583 meV lower, which is the split-off energy. The coupling has the reverse of its sign in p orbitals, so papers often give this energy a minus sign.", "Without the coupling, the conduction edge isn't a threefold level that lies clear of the other bands, so it gets no split-off energy.", "Spins at the valence edge: the band's two branches lie within 1 meV of each other. Near Γ they have no splitting that is linear in k, or one with a coefficient under 0.05 eV Å.", "Spins at the conduction edge: the band's two branches lie 4.7 meV apart. The edge lies 0.016 Å⁻¹ from X, where time reversal makes them meet, and 1.3 meV lower than the band there. Near X they part by 2αk, with a linear coefficient α of 0.14 eV Å across [1 0 0] and next to nothing along it. The spins turn the opposite way to k as k goes round the point, in Dresselhaus's pattern. Their component along any one axis makes up at most 50% of their squared length, with each direction of k weighted by its splitting squared. The points that are equivalent to it, or nearly, have other axes, and over them all the share is 33%. Rashba's pattern makes up 0% of the spins' squared length, with the same weights."]}, "run_times": {"this_property": ["r²SCAN+SOC single point with band energies (9 atoms, 4×4×4 k-mesh, with a search for the band edges over many further k-points): 8 s on 16 vCPUs (AMD EPYC)."]}}